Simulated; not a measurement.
{"formula": "La3MgZn8", "space_group": "R3m", "property": "Bader charges", "method": {"name": "r²SCAN, with Bader's analysis of the density", "program": "our DFT code", "known_error": "In our tests on over 100 crystals, our DFT code's and VASP's mean charges of an element differed by 0.01 e in the median, and by about 0.3 e at most, in perchlorates, where our DFT code's match a calculation with all the electrons."}, "notes": ["Sites are numbered by element in the order of the structure's list, and are given only where an element's atoms differ by 0.05 e or more.", "A Bader charge is not an oxidation state: in a salt it's usually smaller, and in an alloy it also counts how the atoms share the space.", "Our own script averages the atoms' charges, and gives any maximum of the density on a bond between two like atoms of a non-metal or metalloid to those atoms.", "Electrons between the atoms, as in an electride, count as an atom's unless the density has a maximum there."], "values": {"mean_charges_e": {"La": 1.13, "Mg": 1.41, "Zn": -0.6}, "charges_of_unlike_sites_e": {"La1": 1.17, "La2": 1.08, "La3": 1.13, "Zn1": -0.63, "Zn2": -0.57, "Zn3": -0.59, "Zn4": -0.6}, "mean_basin_volumes_Å3": {"La": 23.3, "Mg": 8.5, "Zn": 20.3}}, "structure": {"cell": {"a": 5.534, "c": 27.227}, "sites": [["La", "3a", 0, 0, 0], ["La", "3a", 0, 0, 0.1254], ["La", "3a", 0, 0, 0.5029], ["Mg", "3a", 0, 0, 0.6281], ["Zn", "3a", 0, 0, 0.3145], ["Zn", "3a", 0, 0, 0.8131], ["Zn", "9b", 0.1646, 0.8354, 0.8983], ["Zn", "9b", 0.1671, 0.8329, 0.3955]], "relaxed_in": "r²SCAN", "starting_structure": "a calculated one from the Alexandria database"}, "ground_state": {"method": "r²SCAN", "program": "our DFT code", "energy_above_hull_meV_per_atom": 83, "magnetic_order": "none"}, "run_times": {"this_property": ["Our DFT code, r²SCAN single point with Bader charges (12 atoms, 392 k-points): 61 s on 4 vCPUs (Intel Xeon)."]}}